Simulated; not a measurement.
{"formula": "Ba8Al10O5(BO3)12", "space_group": "P-1", "property": "point defect", "of": {"defect": "interstitial O"}, "method": {"name": "r²SCAN supercell at one k-point, searched from several starting structures in PBEsol, corrected for its size, and set against HSE06's band edges", "program": "VASP 6.6.1, with our DFT code for the band edges and the permittivity, and pydefect 0.10.1 for the correction"}, "notes": ["Charges from +2 to −2 were calculated, in a supercell of 71 atoms whose images lie 9.3 Å apart. There, at one mean-value k-point, away from Γ, VASP relaxed 16 defect structures with PBEsol, and then, with r²SCAN, the best at each charge that the defect held. A relaxation stops, often at its first step in the second functional, once it is predicted to gain under 4 meV more in the first or 8 meV in the second, and that gain is counted. One that runs out of steps may have up to 50 meV left. The size correction (after Kumagai and Oba) uses a static permittivity of 7.8 to 8.7 by axis.", "The remaining notes are on the crystal's structure and ground state.", "The gap in r²SCAN is typically 20 to 30% too narrow, by our tests."], "caution": "Some of these results are doubtful; see the notes after them.", "values": {"host_band_gap_eV": 6.25, "stable_charges": [1, 0, -1, -2], "transition_levels": [{"charges": "+1/0", "above_valence_band_eV": 0.94, "below_conduction_band_eV": 5.31}, {"charges": "0/-1", "above_valence_band_eV": 2.57, "below_conduction_band_eV": 3.68}, {"charges": "-1/-2", "above_valence_band_eV": 3.27, "below_conduction_band_eV": 2.98}], "formation_energy_with_fermi_level_at_valence_band_top_eV": {"+1": 1.47, "0": 2.4, "-1": 4.97, "-2": 8.24}, "formation_energy_with_fermi_level_in_mid_gap_eV": 1.85, "growth_for_these_energies": {"favours_the_defect": "most", "chemical_potentials_from_elements_at_0_K_eV": {"O": -1.1}, "in_equilibrium_with": ["O₂ gas at 1000 K and 1 bar"]}, "opposite_growth": {"chemical_potentials_from_elements_at_0_K_eV": {"O": -4.44}, "in_equilibrium_with": ["solid BaAl₂O₄ from the Materials Project", "solid Ba₃(BO₃)₂ from our own calculations", "solid BaB₆ from the Materials Project"], "adds_to_formation_energy_eV": 3.34}, "unpaired_electrons": {"+1": 1, "0": 0, "-1": 1, "-2": 0}, "capture_of_a_carrier": {"charge_before": -2, "captures": "hole", "zero_phonon_line_eV": 3.27, "relaxation_energy_eV": 1.32, "mean_phonon_energy_meV": 50, "huang_rhys_factor": 26.3, "classical_barrier_to_nonradiative_capture_eV": 0.72, "emission_peak_if_radiative_eV": 1.95, "emission_width_at_300_K_eV": 0.7}}, "structure": {"cell": {"a": 9.255, "b": 9.823, "c": 11.109, "alpha": 76.17, "beta": 73.37, "gamma": 78.04}, "sites": [["Ba", "2i", 0.2764, 0.448, 0.8558], ["Ba", "2i", 0.2891, 0.5565, 0.443], ["Ba", "2i", 0.2897, 0.072, 0.4465], ["Ba", "2i", 0.3041, 0.9251, 0.8476], ["Al", "2i", 0.0481, 0.1605, 0.0073], ["Al", "2i", 0.0797, 0.292, 0.7068], ["Al", "2i", 0.0839, 0.7888, 0.7035], ["Al", "2i", 0.3696, 0.863, 0.2045], ["Al", "2i", 0.3973, 0.3659, 0.1866], ["B", "2i", 0.0605, 0.9243, 0.3369], ["B", "2i", 0.0685, 0.426, 0.3344], ["B", "2i", 0.3195, 0.151, 0.0915], ["B", "2i", 0.3823, 0.6585, 0.0601], ["B", "2i", 0.401, 0.2154, 0.6562], ["B", "2i", 0.4035, 0.7153, 0.645], ["O", "1a", 0, 0, 0], ["O", "2i", 0.0344, 0.562, 0.3595], ["O", "2i", 0.0372, 0.0622, 0.3529], ["O", "2i", 0.053, 0.6355, 0.6663], ["O", "2i", 0.0594, 0.1353, 0.6659], ["O", "2i", 0.0593, 0.2857, 0.8665], ["O", "2i", 0.0746, 0.7686, 0.8643], ["O", "2i", 0.2041, 0.8472, 0.3304], ["O", "2i", 0.214, 0.3568, 0.3209], ["O", "2i", 0.2408, 0.1173, 0.0185], ["O", "2i", 0.2741, 0.3138, 0.6346], ["O", "2i", 0.2756, 0.8153, 0.6274], ["O", "2i", 0.3243, 0.2898, 0.0887], ["O", "2i", 0.3624, 0.7981, 0.0747], ["O", "2i", 0.3814, 0.554, 0.1672], ["O", "2i", 0.3953, 0.0429, 0.1674], ["O", "2i", 0.4039, 0.6351, 0.939], ["O", "2i", 0.4217, 0.5838, 0.6215], ["O", "2i", 0.4371, 0.0916, 0.6162], ["O", "2i", 0.4831, 0.2482, 0.7308], ["O", "2i", 0.4957, 0.2475, 0.3013]], "relaxed_in": "r²SCAN", "starting_structure": "a calculated one from the Materials Project"}, "ground_state": {"method": "r²SCAN", "program": "our DFT code", "energy_above_hull_meV_per_atom": 0, "magnetic_order": "none"}, "notes_on_the_results": {"notes": ["Aligned by the mean electrostatic potential, HSE06's valence-band top lies 0.87 eV below r²SCAN's, and its conduction-band bottom 0.28 eV above r²SCAN's, whose gap is 5.10 eV with the supercell's settings. Unless it is said below, a deep level stays put while those edges move, so its depth changes by that edge's shift.", "At a charge of −2, it has 1 Al at 1.83 Å and 2 Ba at 2.48 Å, and one O atom has moved 1.0 Å away from it. At a charge of −1, with one unpaired electron and 75% of the atoms' spin on one O, it has 1 Al at 1.88 Å, 1 O at 2.24 Å and 2 Ba at 2.70 to 2.76 Å, and one O atom has moved 0.9 Å away from it. At a charge of 0, it has 1 O at 1.51 Å. At a charge of +1, with one unpaired electron and 92% of the atoms' spin on two O, it has 1 O at 1.36 Å.", "From its element at 0 K, whatever else that would form, it costs 1.10 eV less.", "At a charge of −2 the defect can capture a hole from the valence-band top, which frees 3.27 eV. The atoms then move, by 4.8 amu^½ Å in mass-weighted distance, and give 1.32 eV to phonons, so the emission peaks at 1.95 eV. Of that relaxation, 0.46 eV is the correction for the cell's size, mostly for the ions' polarisation beyond it. The motion and its forces are only those within the cell. By the forces that set off that motion, the phonons' mean energy is 50 meV, and so the Huang–Rhys factor is 26. That makes the band 0.60 eV wide at half its height in the cold, and 0.70 eV at 300 K. The two states' parabolas cross 0.72 eV up, which is the classical barrier to capture without light. Any error in HSE06's gap passes into these energies. Stiff modes rule the phonons' mean energy, so the Huang–Rhys factor is a lower bound. The hole is taken from its band's edge, though by this method it first traps itself in this crystal, by 1.33 eV, which would lower the zero-phonon line by as much. In our tests in GaN, this method's emission peaks were 0.15 to 0.9 eV too low.", "O₂ is taken as no richer than at 1000 K and 1 bar, and all else is at 0 K. With the Fermi level less than 2.13 eV below the conduction-band bottom its energy is below zero, so it would form until it had pushed the Fermi level back.", "By this method, the last hole at a charge of +1 is bound hardly more deeply, if at all, than one that traps itself in the perfect crystal, which gains 1.33 eV with its self-interaction avoided. So it may belong or pass to the host, and that charge may not be stable. Each charge's spin was chosen at a k-point that splits degenerate levels, and in PBEsol unless another came close there, so a higher one may be the true one. Only its likeliest places were calculated, so a lower one may have been missed. Only the nearest neighbours are listed, so longer bonds may be left out. HSE06 often makes so wide a gap too narrow, by a few tenths of an eV or, in the widest, by over 2 eV, so levels may lie further from one edge or both than is given, and one just inside the true gap may be missed. The edges' error also passes into the formation energies of charged states, and of those with a shallow or localised carrier."], "on_the_method": {"known_error": "This sort of defect wasn't checked systematically, but donors' levels deeper than 0.1 eV were 0.4 eV from measured ones on average, and anion vacancies' 0.6 eV; formation energies were 0.5 eV off for Schottky and Frenkel pairs, nearly all in halides, and a like calculation of neutral oxygen vacancies was 0.8 eV off."}}, "run_times": {"this_property": ["Our DFT code, r²SCAN single point (71 atoms, 12 k-points): 17 s on 16 vCPUs (AMD EPYC).", "Our DFT code, HSE06 single point with band energies (71 atoms, 6 k-points, bands at 3 k-points): 6.1 min on 32 vCPUs (AMD EPYC).", "Our DFT code, r²SCAN single point with band energies (71 atoms, 36 k-points, bands at 4 k-points): 32 s on 16 vCPUs (AMD EPYC).", "Our DFT code, r²SCAN DFPT Γ-point phonons, permittivity and Born charges with their ground state (71 atoms, 12 k-points, further k-points of its own for the field's response): 5.9 min on 16 vCPUs (AMD EPYC).", "pydefect, finite-size charge corrections, 17 runs: 2 to 3 s each on 4 vCPUs (AMD EPYC), summing to 37 s.", "Its runs, timed or not, include those on the perfect crystal, and any on an element, but not those behind its hull of competing phases."]}}